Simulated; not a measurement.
{"formula": "MgPSe2S", "space_group": "C2/m", "property": "Seebeck coefficient against doping and temperature", "of": {"carriers": "electrons"}, "method": {"name": "Boltzmann equation at a constant relaxation time, on r²SCAN's bands with spin–orbit coupling and without rVV10", "program": "The DFT code and BoltzTraP2 26.3.1", "known_error": "In our only tests with gaps over 1 eV in r²SCAN, on three oxides and TiCoSb, whose gaps reach 2.2 eV, it fell short of all 14 measured coefficients, typically by a third."}, "notes": ["BoltzTraP2 interpolated the bands from 395 k-points that symmetry leaves distinct, and misses further points near the edges by about 1 meV.", "Each mass is that of one parabolic band with as many electrons and the same conductivity or Seebeck coefficient.", "The values without an axis are for grains of all orientations side by side. In so low a symmetry the axes are the conductivity's principal ones, which are found anew at each doping and temperature.", "While one sign of carrier conducts, the coefficient depends on how the relaxation time changes with energy, and not on its length. The second set of values has scattering in proportion to the density of states, which in doped crystals missed measurements by more, nearly always falling short, and sometimes had the wrong sign.", "The highest power factor is sought among the dopings of 10¹⁷ to 10²¹ per cm³ that give the coefficient the carriers' own sign, and leave the Fermi level within 0.5 eV of the gap.", "Doping only moves the Fermi level in the static crystal's bands, which is crude at 10²¹ per cm³. Phonon drag and polarons are left out, and whether the crystal can be so doped or so heated isn't calculated.", "The remaining notes are on the crystal's structure and ground state.", "The gap in r²SCAN+rVV10 is typically 20 to 30% too narrow, by our tests."], "values": {"net_doping_per_cm3": [1e+18, 1e+19, 1e+20, 1e+21], "seebeck_coefficient_microvolt_per_K": {"300 K": [-588, -391, -201, -56], "600 K": [-672, -474, -278, -102], "900 K": [-717, -519, -322, -135]}, "seebeck_coefficient_with_scattering_by_density_of_states_microvolt_per_K": {"300 K": [-530, -335, -161, -34], "600 K": [-627, -429, -236, -69], "900 K": [-674, -476, -279, -96]}, "seebeck_coefficient_by_axis_microvolt_per_K": {"best conducting": {"300 K": [-591, -394, -203, -57], "600 K": [-674, -476, -280, -104], "900 K": [-720, -521, -324, -138]}, "second": {"300 K": [-586, -389, -200, -54], "600 K": [-669, -471, -275, -99], "900 K": [-714, -516, -319, -132]}, "third": {"300 K": [-583, -386, -194, -62], "600 K": [-671, -473, -278, -108], "900 K": [-718, -520, -323, -137]}}, "conductivity_over_relaxation_time_1e18_per_ohm_m_s": {"300 K": [0.042, 0.42, 4.1, 36], "600 K": [0.039, 0.39, 3.8, 35], "900 K": [0.036, 0.36, 3.5, 32]}, "conductivity_over_relaxation_time_by_axis_1e18_per_ohm_m_s": {"best conducting": {"300 K": [0.063, 0.63, 6.2, 56], "600 K": [0.059, 0.59, 5.8, 53], "900 K": [0.054, 0.54, 5.4, 50]}, "second": {"300 K": [0.056, 0.56, 5.5, 47], "600 K": [0.051, 0.51, 5.0, 44], "900 K": [0.046, 0.46, 4.6, 41]}, "third": {"300 K": [0.0075, 0.074, 0.72, 6.1], "600 K": [0.0066, 0.066, 0.65, 6.0], "900 K": [0.0061, 0.061, 0.6, 5.6]}}, "fermi_level_above_the_conduction_band_bottom_eV": {"300 K": [-0.11, -0.05, 0.02, 0.17], "600 K": [-0.28, -0.16, -0.03, 0.15], "900 K": [-0.47, -0.29, -0.1, 0.13]}, "conductivity_mass_in_electron_masses": {"300 K": [0.67, 0.67, 0.69, 0.77], "600 K": [0.73, 0.73, 0.74, 0.82], "900 K": [0.79, 0.79, 0.8, 0.88]}, "seebeck_mass_in_electron_masses": {"300 K": [2.1, 2.1, 2.1, 1.9], "600 K": [2.0, 2.0, 2.0, 1.8], "900 K": [1.9, 1.9, 1.9, 1.8]}, "highest_power_factor_over_relaxation_time_1e10_W_per_m_K2_s": {"300 K": 18, "600 K": 41, "900 K": 61}, "doping_at_that_power_factor_per_cm3": {"300 K": 2e+20, "600 K": 5e+20, "900 K": 7e+20}, "seebeck_coefficient_at_that_power_factor_microvolt_per_K": {"300 K": -149, "600 K": -155, "900 K": -167}, "gap_of_these_bands_eV": 2.54}, "structure": {"cell": {"a": 6.226, "b": 10.993, "c": 6.979, "beta": 105.9}, "sites": [["Mg", "4g", 0, 0.1645, 0], ["P", "4i", 0.4583, 0, 0.8356], ["Se", "8j", 0.2405, 0.3353, 0.259], ["S", "4i", 0.2449, 0, 0.2342]], "relaxed_in": "r²SCAN+rVV10", "starting_structure": "a calculated one, made by putting other elements into a structure from the Materials Project or the Crystallography Open Database and relaxing it with the learned potential PET-OMat"}, "ground_state": {"method": "r²SCAN+rVV10", "program": "dft", "energy_above_hull_meV_per_atom": 3, "magnetic_order": "none"}, "notes_on_the_results": {"notes": ["The bands have a gap of 2.54 eV, against a gap of 2.56 eV without spin–orbit coupling.", "Within 0.3 eV of their bottom, the conduction bands have minima at a point near k = (0.68, 0.01, −0.5) (2 valleys) and at a point near k = (0.64, 0, −0.02) (2 valleys, 0.01 eV higher). Here k is in the reciprocal axes of the conventional cell. Valleys with a barrier of under 15 meV between them count as one."]}, "run_times": {"this_property": ["r²SCAN single point, 2 runs (10 atoms): 6 s (45 k-points) and 16 s (180 k-points) on 4 vCPUs (AMD EPYC).", "r²SCAN single point with band energies, 5 runs (10 atoms, 45 k-points): from 6 s (bands at 10 k-points) to 18 s (bands at 70 k-points) on 4 vCPUs (AMD EPYC), summing to 64 s.", "r²SCAN+SOC single point with band energies, 3 runs (10 atoms, 45 k-points): from 17 s (bands at 55 k-points) to 42 s (bands at 219 k-points) on 16 vCPUs (AMD EPYC), summing to 98 s.", "BoltzTraP2, band interpolation and Boltzmann transport (10 atoms, 9 bands, 395 irreducible k-points): 6 s on 4 vCPUs (AMD EPYC).", "BoltzTraP2, band interpolation and search for valleys (10 atoms, 9 bands, 395 irreducible k-points): 4 s on 4 vCPUs (AMD EPYC).", "Together these used 33 vCPU-minutes."]}}